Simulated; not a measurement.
{"formula": "EuPo", "space_group": "Fm-3m", "property": "Bader charges", "method": {"name": "r²SCAN+rVV10, with Bader's analysis of the density", "program": "our DFT code", "known_error": "In our tests on over 100 crystals, our DFT code's and VASP's mean charges of an element differed by 0.01 e in the median, and by about 0.3 e at most, in perchlorates, where our DFT code's match a calculation with all the electrons."}, "notes": ["A Bader charge is not an oxidation state: in a salt it's usually smaller, and in an alloy it also counts how the atoms share the space.", "Our own script averages the atoms' charges, and gives any maximum of the density on a bond between two like atoms of a non-metal or metalloid to those atoms.", "Electrons between the atoms, as in an electride, count as an atom's unless the density has a maximum there.", "The values leave out spin–orbit coupling.", "The remaining notes are on the crystal's structure and ground state.", "Nearly all the compounds of Po from which the hull is built are copies of like elements' compounds, so a missing competing phase is likelier than usual.", "r²SCAN puts Eu's filled 4f levels too high, which narrows the gap of a compound of divalent Eu or closes it, and its volume can be 5% too small."], "caution": "The crystal's structure or ground state is in some doubt; see the notes after the results.", "values": {"mean_charges_e": {"Eu": 1.36, "Po": -1.36}, "mean_basin_volumes_Å3": {"Eu": 22.9, "Po": 51.3}}, "structure": {"cell": {"a": 6.67}, "sites": [["Eu", "4a", 0, 0, 0], ["Po", "4b", 0.5, 0.5, 0.5]], "relaxed_in": "r²SCAN+rVV10", "starting_structure": "a measured one from the Crystallography Open Database"}, "ground_state": {"method": "r²SCAN+rVV10", "program": "our DFT code", "energy_above_hull_meV_per_atom": 0, "magnetic_order": "ferromagnetic"}, "notes_on_the_results": {"notes": ["The remaining notes are on the crystal's structure and ground state.", "Spin–orbit coupling takes the ground state's density of states at the Fermi level from 0.13 to 0.35 per eV per atom.", "r²SCAN+rVV10 can choose the wrong magnetic order in a metal."]}, "run_times": {"this_property": ["Our DFT code, r²SCAN+rVV10 single point with Bader charges (2 atoms, 14×14×14 k-mesh, spin-polarised): 28 s on 4 vCPUs (AMD EPYC)."]}}